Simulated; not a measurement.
{"reaction": "[AlCl2(OiPr)]2 → 2 AlCl2(OiPr)", "what": "Splitting the dimer of dichloro(isopropoxo)aluminium, in the gas", "ligands": {"OiPr": "isopropoxo"}, "about": "Each species is calculated as one uncharged molecule in vacuum, in its lowest form found, whatever its form in a real solid, liquid or vapour. Molecules are chosen to fill series, and some have never been made.", "series": ["Splitting the dimer of MCl2(OiPr), in the gas", "Splitting the dimer of Al(OiPr)Z2, in the gas", "Splitting the dimer of AlCl2Z, in the gas"], "method": {"program": "The DFT code, in Gaussian basis sets, with all electrons and scalar relativity (X2C).", "structures": "Shapes, conformers and spins were searched with the learned potential OrbMol-v2. The lowest few of each spin were then relaxed in PBE0-D3(BJ), which also gave the harmonic vibrations. That used x2c-TZVPPall on C and H, and the energies' basis on other atoms.", "energies": "Single points on those structures, each with a search for lower electronic states, in x2c-TZVPPall (quadruple zeta from K on) with added diffuse functions, and with no counterpoise correction. Open shells are unrestricted, and so is a singlet where that lowers it. Each species has the spin that is lowest in ωB97M-V, which is the main method. ωB97M(2) is a double hybrid.", "CCSD(T)": "On restricted Hartree–Fock orbitals, in x2c-TZVPPall, plus MP2's change on going to x2c-QZVPPall with added diffuse functions. Hf to Hg instead have cc-pwCVTZ-PP and cc-pwCVQZ-PP, with core potentials. The valence is correlated, with any shells just under it, and the rest is frozen. It isn't extrapolated to a complete basis.", "thermal_terms": "An ideal gas at 1 bar, of rigid rotors with PBE0-D3(BJ)'s unscaled harmonic vibrations. The entropy of modes under about 100 cm⁻¹ is damped by Grimme's formula. Only one conformer counts, so entropies and free energies of floppy molecules are rough. All the methods share these terms, and the spin–orbit shift.", "charges_and_bond_orders": "Intrinsic charges and spin populations come from the DFT code's own form of intrinsic atomic orbitals, and bond orders are Wiberg–Mayer indices in similar orbitals.", "spin_orbit_coupling": "Only degenerate radicals' first-order lowering is counted, from their PBE0 orbitals, or for a free atom from the DFT code's built-in PBE atom."}, "check_against_measurements": "This reaction counts as unchecked, as the check had too few cases like it. On 20 measured enthalpies of splitting dimers (halides of Li, Na, K, Al, Ga, In, Sn and Fe, and Al2Me6), ωB97M-V is off by a mean of 5 kJ/mol (3.1%), and passes the marks that were set beforehand.", "check_of_the_search": "Of 139 random reactions that were searched again, with 2.5 times the effort and other random starts, 0 of 263 species and 2 of 32 saddles came out over 4 kJ/mol lower. The largest fall in a barrier was 41 kJ/mol (13%). The reaction enthalpies moved by a mean of 0.1 kJ/mol (0.04%). That leaves out 1 whose repeat hadn't ended.", "products_less_reactants": {"enthalpy_at_298_K_kJ_per_mol": {"ωB97M-V": 309.5, "PBE0-D3(BJ)": 307.7, "r²SCAN-D4": 307.2, "ωB97M(2)": 305.5, "CCSD(T)": 308.2}, "agreement": "The 5 values agree on its sign. They span 4 kJ/mol, or 1% of ωB97M-V's.", "its_parts_kJ_per_mol": {"ωB97M-V electronic energy": 316.8, "spin–orbit shift": 0.0, "PBE0-D3(BJ) zero-point energy": -8.0, "heating to 298 K": 0.7}, "PBE0-D3(BJ)_entropy_at_298_K_J_per_mol_K": 220, "ωB97M-V_Gibbs_energy_at_1_bar_kJ_per_mol": {"298 K": 244, "500 K": 198, "700 K": 153}, "D3(BJ)_dispersion's_part_of_PBE0's_value_kJ_per_mol": 34.7}, "ceilings_on_the_rate": {"method": "A rough ceiling, as no path was searched: the equilibrium constant, times the rate at which the two products would rejoin if every collision of hard spheres 5 Å across did so, and at most kT/h. A barrier to rejoining, a change of spin or the need to line up makes the real rate lower, perhaps by powers of ten. It's the forward rate alone, in the high-pressure limit, so a small molecule at a reactor's pressure can be far slower, and a surface far faster. The rates aren't checked against measurements, and an error of 10 kJ/mol changes one 8-fold at 300 °C. The methods share their entropies, whose error can be tenfold too, and isn't in the spread.", "200 °C": {"log10_of_the_rate_per_s": {"ωB97M-V": -13.2, "PBE0-D3(BJ)": -13.0, "r²SCAN-D4": -12.9, "ωB97M(2)": -12.7, "CCSD(T)": -13.0}, "spread_across_methods_in_powers_of_ten": 0.4, "in_ωB97M-V": {"set_by": "the products' parting", "ΔH_kJ_per_mol": 307, "log10_of_the_prefactor_of_exp(−ΔH/RT)_per_s": 20.7}}, "300 °C": {"log10_of_the_rate_per_s": {"ωB97M-V": -7.2, "PBE0-D3(BJ)": -7.1, "r²SCAN-D4": -7.0, "ωB97M(2)": -6.9, "CCSD(T)": -7.1}, "spread_across_methods_in_powers_of_ten": 0.4, "in_ωB97M-V": {"set_by": "the products' parting", "ΔH_kJ_per_mol": 306, "log10_of_the_prefactor_of_exp(−ΔH/RT)_per_s": 20.6}}, "400 °C": {"log10_of_the_rate_per_s": {"ωB97M-V": -3.1, "PBE0-D3(BJ)": -2.9, "r²SCAN-D4": -2.9, "ωB97M(2)": -2.7, "CCSD(T)": -3.0}, "spread_across_methods_in_powers_of_ten": 0.3, "in_ωB97M-V": {"set_by": "the products' parting", "ΔH_kJ_per_mol": 304, "log10_of_the_prefactor_of_exp(−ΔH/RT)_per_s": 20.5}}}, "species": [{"species": "[AlCl2(OiPr)]2", "name": "dichloro(isopropoxo)aluminium dimer", "formula": "C6H14Al2Cl4O2", "spin": "singlet", "starts_relaxed": {"by the learned potential": 64, "by DFT, until clearly higher": 2}, "in_PBE0-D3(BJ)": {"bonds_to_the_centre": [{"ligand": "Cl", "count": 4, "distances_Å": {"Al–Cl": 2.098}, "bond_order": 0.9, "relaxed_force_constant_N_per_m": 249, "ligand's_intrinsic_charge_e": -0.38}, {"ligand": "OiPr", "count": 2, "binds": "bridging", "distances_Å": {"Al–O": [1.815, 1.815]}, "sum_of_those_bonds'_orders": 0.93, "ligand's_intrinsic_charge_e": -0.35}], "angles_degrees": {"Cl–Al–Cl": [117], "Cl–Al–O": [112, 115], "O–Al–O": [82]}, "distance_between_the_centres_Å": 2.739, "bond_order_between_the_centres": 0.04, "centre's_charge_e": {"intrinsic": 1.12, "Bader": 2.49}, "dipole_moment_D": 0.0, "highest_filled_level_eV": -8.81, "orbital_gap_eV": 8.34, "zero_point_energy_kJ_per_mol": 544.0, "entropy_at_298_K_J_per_mol_K": 593, "strongest_harmonic_infrared_bands_[cm⁻¹,km/mol]": [[597, 293], [720, 397], [862, 136], [983, 354], [1137, 195]], "atoms_Å": "Al 0.000 0.000 0.000; Cl 2.018 -0.347 -0.456; Cl -0.724 1.941 -0.328; C -2.334 -2.753 -2.084; C -1.820 -1.346 -1.902; C -0.852 -0.926 -2.982; O -1.151 -1.259 -0.621; H -1.509 -3.467 -2.086; H -2.865 -2.832 -3.033; H -3.036 -3.026 -1.293; H -2.658 -0.645 -1.859; H -0.503 0.098 -2.827; H 0.011 -1.593 -3.006; H -1.346 -0.959 -3.954; Al -1.612 -1.987 0.976; Cl -0.888 -3.928 1.304; Cl -3.630 -1.640 1.432; C 0.722 0.766 3.061; C 0.208 -0.641 2.879; C -0.760 -1.061 3.958; O -0.461 -0.728 1.598; H -0.103 1.480 3.062; H 1.253 0.845 4.010; H 1.424 1.039 2.269; H 1.046 -1.342 2.836; H -1.110 -2.084 3.804; H -1.623 -0.393 3.983; H -0.266 -1.027 4.930"}}, {"species": "AlCl2(OiPr)", "name": "dichloro(isopropoxo)aluminium", "formula": "C3H7AlCl2O", "spin": "singlet", "starts_relaxed": {"by the learned potential": 32, "by DFT, until clearly higher": 3}, "in_PBE0-D3(BJ)": {"bonds_to_the_centre": [{"ligand": "Cl", "count": 1, "distances_Å": {"Al–Cl": 2.083}, "bond_order": 0.93, "relaxed_force_constant_N_per_m": 265, "ligand's_intrinsic_charge_e": -0.37}, {"ligand": "Cl", "count": 1, "distances_Å": {"Al–Cl": 2.073}, "bond_order": 0.97, "relaxed_force_constant_N_per_m": 278, "ligand's_intrinsic_charge_e": -0.36}, {"ligand": "OiPr", "count": 1, "distances_Å": {"Al–O": 1.663}, "bond_order": 0.83, "relaxed_force_constant_N_per_m": 435, "ligand's_intrinsic_charge_e": -0.45}], "angles_degrees": {"Cl–Al–Cl": [119], "Cl–Al–O": [118, 123]}, "centre's_charge_e": {"intrinsic": 1.18, "Bader": 2.45}, "dipole_moment_D": 2.24, "highest_filled_level_eV": -8.49, "orbital_gap_eV": 7.48, "zero_point_energy_kJ_per_mol": 268.0, "entropy_at_298_K_J_per_mol_K": 407, "strongest_harmonic_infrared_bands_[cm⁻¹,km/mol]": [[612, 195], [723, 50], [1061, 84], [1217, 322], [3125, 53]], "atoms_Å": "Al 0.000 0.000 0.000; Cl 0.658 0.640 -1.869; Cl -2.024 -0.358 0.268; C 2.857 1.315 1.412; C 2.407 -0.123 1.563; C 3.206 -1.071 0.691; O 1.025 -0.241 1.287; H 2.256 1.973 2.041; H 3.903 1.426 1.702; H 2.758 1.639 0.372; H 2.529 -0.422 2.610; H 4.264 -1.043 0.958; H 2.849 -2.095 0.812; H 3.114 -0.789 -0.362"}}], "notes_on_the_results": {"remarks": ["The dimer is bridged by 2 OiPr."]}, "run_times": ["search over shapes, conformers and spins, with the learned potential OrbMol-v2, 2 runs (14 to 28 atoms): 74 to 257 s each on 4 vCPUs (AMD EPYC, Intel Xeon).", "PBE0-D3(BJ) relaxations and vibrations, in the DFT code (28 atoms): 521 s on 16 vCPUs (AMD EPYC).", "single points in four functionals, with PBE0's charges and bond orders, in the DFT code (28 atoms): 202 s on 16 vCPUs (Intel Xeon).", "PBE0-D3(BJ) relaxations and vibrations, in the DFT code (14 atoms): 190 s on 8 vCPUs (AMD EPYC).", "single points in four functionals, with PBE0's charges and bond orders, in the DFT code (14 atoms): 72 s on 8 vCPUs (AMD EPYC).", "CCSD(T) in a triple-zeta basis, and MP2 in a quadruple-zeta one, in the DFT code (28 atoms): 47 s on one H200.", "CCSD(T) in a triple-zeta basis, and MP2 in a quadruple-zeta one, in the DFT code (14 atoms): 82 s on 16 vCPUs (AMD EPYC)."]}